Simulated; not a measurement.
{"formula": "AgPH2Se2", "space_group": "C2/m", "property": "Bader charges", "method": {"name": "r²SCAN+rVV10, with Bader's analysis of the density", "program": "our DFT code", "known_error": "In our tests on over 100 crystals, our DFT code's and VASP's mean charges of an element differed by 0.01 e in the median, and by about 0.3 e at most, in perchlorates, where our DFT code's match a calculation with all the electrons."}, "notes": ["A Bader charge is not an oxidation state: in a salt it's usually smaller, and in an alloy it also counts how the atoms share the space.", "Our own script averages the atoms' charges, and gives any maximum of the density on a bond between two like atoms of a non-metal or metalloid to those atoms.", "The remaining notes are on the crystal's structure and ground state.", "r²SCAN+rVV10 puts Cu's and Ag's filled d levels too high, so such a compound's gap is typically 0.6 to 1.1 eV too narrow, and can close."], "values": {"mean_charges_e": {"Ag": 0.33, "P": 1.46, "H": -0.49, "Se": -0.4}, "mean_basin_volumes_Å3": {"Ag": 22.3, "P": 12.3, "H": 9.2, "Se": 29.2}}, "structure": {"cell": {"a": 10.591, "b": 7.103, "c": 6.458, "beta": 113.51}, "sites": [["Ag", "4g", 0, 0.2349, 0], ["P", "4i", 0.202, 0, 0.7143], ["H", "8j", 0.1248, 0.1564, 0.5941], ["Se", "4i", 0.2105, 0, 0.0579], ["Se", "4i", 0.3959, 0, 0.6701]], "relaxed_in": "r²SCAN+rVV10", "starting_structure": "a calculated one, made by putting other elements into a structure from the Materials Project or the Crystallography Open Database and relaxing it with the learned potential PET-OMat"}, "ground_state": {"method": "r²SCAN+rVV10", "program": "our DFT code", "energy_above_hull_meV_per_atom": 0, "magnetic_order": "none"}, "run_times": {"this_property": ["Our DFT code, r²SCAN+rVV10 single point with Bader charges (12 atoms, 180 k-points): 11 s on 16 vCPUs (Intel Xeon)."]}}